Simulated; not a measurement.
{"material": "C2/m Nb₂Se(001) on Im-3m Mo(110)", "family": "joints between two conductors", "design": {"substrate": "Mo", "film": "Nb2Se", "fit": 1}, "method": "One abrupt interface between two stoichiometric slabs in vacuum, at 0 K, with the film strained to the substrate. Indices are on the axes of each space group's standard setting. Each crystal was relaxed beforehand in r²SCAN+rVV10 in VASP. The learned potential PET-MAD ranked its faces and endings, and with D3 chose the arrangement, and but for magnetic metals and some other magnets set the film's thinning and inner displacements and each slab's far face, which DFT holds as they are. r²SCAN+rVV10 in our DFT code (PAW, 480 eV, dipole correction) relaxed up to 6 Å on each side of the interface, and the same atoms of each slab alone, for up to three pairs of endings. The values are those of the pair with the highest work of separation less the cost of its two cuts, which is the potential's less what the bare slabs gain in DFT.", "check_against_measurements": {"summary": "The works were compared with published values for 30 pairs. The 6 pairs of solid elements, whose values rest on estimated surface energies, were 0.27 J/m² off (root mean square), but the 24 of a metal on a carbide, nitride or boride, mostly measured as liquid drops and then raised by 28% (the median by which the solid metals' calculated surface energies exceed their liquids' measured surface tensions), were 1.3 J/m² too high on average, and their differences hardly beat predicting none (1.15 against 1.26 J/m²). The work functions of 41 faces, nearly all of elements, were 0.31 eV off, and 0.11 eV too low on average. Works between other compounds, and the distance, are unchecked. About a fifth of the library was added after this comparison: most of its magnets, ordered alloys and semimetals, every crystal of over 24 atoms, and those with Pr, Nd or a noble gas.", "properties": {"work of separation": {"bar": "missed, with an error in a change of 1.18 J/m², against a bar of 0.45 and 1.44 for predicting no change", "least_change_taken_as_resolved": "1.45 J/m²"}, "contact potential": {"bar": "missed, with an error in a change of 0.41 eV, against a bar of 0.30 and 0.82 for predicting no change", "least_change_taken_as_resolved": "0.45 eV"}}}, "warnings": ["Nothing tests how far the two crystals would react in time, or whether this interface could be grown. Other faces, endings or oxygen contents can give very different values."], "substrate": {"formula": "Mo", "space_group": "Im-3m", "lattice_lengths_A": [3.149, 3.149, 3.149], "face": "(110)", "cells_in_the_ending": 1, "outer_planes_before_relaxing": "Mo, Mo at 2.2 Å", "bare_work_function_eV": 4.67}, "film": {"formula": "Nb2Se", "space_group": "C2/m", "lattice_lengths_A": [13.995, 3.426, 9.312], "face": "(001)", "cells_in_the_ending": 1, "outer_planes_before_relaxing": "NbSe, Se at 0.6 Å, Nb₂ at 2.3 Å, Nb at 2.6 Å", "on_the_relaxed_bare_face": "each element's outermost atom lies at a depth of 0.0 Å for Se and 0.2 Å for Nb", "note": "The lattice lengths are the unstrained crystal's, and the bare levels the strained film's.", "bare_work_function_eV": 3.63}, "fit": "3 cells of Nb₂Se(001) on 10 of Mo(110), with [1-10] along [3-31], in 70.1 Å² and 132 atoms; the film is strained by +2.4% and −4.8% in the plane and +1.6% along its normal", "values": {"work_of_separation_J_per_m2": 2.63, "shortest_distance_across_A": 2.54, "contact_potential_eV": -1.04}, "standard_errors": {}, "definitions": {"work_of_separation_J_per_m2": "The energy to part the interface into two relaxed slabs, with the film still strained.", "shortest_distance_across_A": "The shortest distance between an atom of the substrate and one of the film.", "contact_potential_eV": "The film's work function less the substrate's, on the bare faces that join."}, "search": ["the learned potential PET-MAD, with D3's dispersion, relaxed 32 placings, and has a work of separation of 2.99 J/m² for this one", "Nb₂Se ends, before relaxing and in one cell of its face, in NbSe, Se at 0.6 Å, Nb₂ at 2.3 Å, Nb at 2.6 Å"], "other_endings": [], "bonding": "shortest distance across 2.54 Å (Se–Mo, the film's atom first); contacts within 1.17 times their covalent radii and 0.7 Å of both atoms' shortest: Se–Mo 17.1 per nm² at 2.54–3.19 Å, Nb–Mo 11.4 per nm² at 2.61–3.17 Å", "structure": {"cell_A": [[-4.545, 5.142, 0.0], [-9.09, -5.142, 0.0], [0.0, 0.0, 43.2]], "symbols": "Mo Mo Mo Mo Mo Mo Mo Mo Mo Mo Mo Mo Mo Mo Mo Mo Mo Mo Mo Mo Mo Mo Mo Mo Mo Mo Mo Mo Mo Mo Mo Mo Mo Mo Mo Mo Mo Mo Mo Mo Mo Mo Mo Mo Mo Mo Mo Mo Mo Mo Mo Mo Mo Mo Mo Mo Mo Mo Mo Mo Nb Se Se Nb Nb Nb Nb Nb Nb Se Se Nb Nb Se Se Nb Nb Nb Nb Nb Nb Se Se Nb Nb Se Se Nb Nb Nb Nb Nb Nb Se Se Nb Nb Se Se Nb Nb Nb Nb Nb Nb Se Se Nb Nb Se Se Nb Nb Nb Nb Nb Nb Se Se Nb Nb Se Se Nb Nb Nb Nb Nb Nb Se Se Nb", "substrate_atoms": 60, "positions_from_the_learned_potential_A": [[-9.09, -1.28, 6.79], [-10.0, -2.57, 8.91], [-9.09, -1.29, 11.14], [-10.0, -2.57, 13.34], [-9.1, -1.28, 15.54], [-10.01, -2.62, 17.57], [-10.0, 1.29, 6.79], [-10.91, -0.0, 8.91], [-10.0, 1.29, 11.14], [-10.91, 0.01, 13.34], [-10.02, 1.33, 15.62], [-10.96, 0.03, 17.74], [-6.36, -1.28, 6.79], [-7.27, -2.57, 8.91], [-6.36, -1.29, 11.14], [-7.26, -2.56, 13.35], [-6.37, -1.28, 15.62], [-7.37, -2.49, 17.89], [-7.27, 1.29, 6.79], [-8.18, -0.0, 8.91], [-7.27, 1.29, 11.14], [-8.18, 0.01, 13.35], [-7.25, 1.28, 15.62], [-8.26, -0.04, 17.72], [-3.64, -1.28, 6.79], [-9.09, 2.57, 8.91], [-3.64, -1.29, 11.14], [-9.09, 2.57, 13.37], [-3.61, -1.31, 15.63], [-4.56, -2.58, 17.8], [-4.55, 1.29, 6.79], [-5.45, -0.0, 8.91], [-4.54, 1.29, 11.14], [-5.46, -0.01, 13.36], [-4.54, 1.28, 15.58], [-5.37, -0.02, 17.79], [-5.45, 3.86, 6.79], [-6.36, 2.57, 8.91], [-5.45, 3.86, 11.14], [-6.37, 2.56, 13.36], [-5.45, 3.85, 15.59], [-6.33, 2.51, 17.84], [-1.82, 1.29, 6.79], [-2.73, -0.0, 8.91], [-1.82, 1.29, 11.14], [-2.73, -0.01, 13.35], [-1.84, 1.24, 15.52], [-2.68, 0.01, 17.75], [-11.82, -1.28, 6.79], [-3.64, 2.57, 8.91], [-11.82, -1.29, 11.14], [-3.64, 2.57, 13.34], [-11.82, -1.25, 15.53], [-3.57, 2.61, 17.66], [-8.18, -3.85, 6.79], [-4.54, 5.14, 8.91], [-8.18, -3.86, 11.14], [-4.55, 5.14, 13.34], [-8.17, -3.86, 15.57], [-0.01, 0.01, 17.76], [-8.55, -0.69, 36.19], [-6.12, -1.54, 36.41], [-7.96, 1.89, 36.01], [-7.37, -2.99, 34.32], [-6.9, -0.07, 34.12], [-9.44, 1.04, 33.95], [-5.88, -2.04, 31.95], [-8.39, -0.97, 31.78], [-7.93, 1.9, 31.59], [-7.37, -2.92, 29.96], [-9.17, 0.51, 29.54], [-6.74, -0.35, 29.36], [-8.75, -0.35, 27.09], [-6.32, -1.21, 26.91], [-8.13, 2.22, 26.48], [-7.56, -2.6, 24.86], [-7.1, 0.27, 24.66], [-9.62, 1.35, 24.52], [-6.08, -1.72, 22.5], [-8.58, -0.63, 22.36], [-8.14, 2.26, 22.22], [-7.51, -2.59, 20.49], [-9.38, 0.95, 20.03], [-6.94, 0.06, 20.06], [-2.49, 2.74, 36.19], [-9.15, -3.25, 36.41], [-10.99, 0.18, 36.01], [-1.31, 0.44, 34.32], [-9.93, -1.79, 34.12], [-12.47, -0.68, 33.95], [-8.91, -3.75, 31.95], [-2.33, 2.45, 31.78], [-10.96, 0.18, 31.59], [-1.31, 0.51, 29.96], [-12.2, -1.2, 29.54], [-9.77, -2.07, 29.36], [-11.78, -2.06, 27.09], [-9.35, -2.93, 26.91], [-11.16, 0.5, 26.48], [-1.5, 0.83, 24.86], [-10.13, -1.44, 24.66], [-12.64, -0.35, 24.5], [-9.12, -3.43, 22.43], [-2.53, 2.79, 22.33], [-11.15, 0.56, 22.16], [-1.52, 0.94, 20.28], [-12.4, -0.93, 19.98], [-9.83, -1.62, 19.93], [-5.52, 1.03, 36.19], [-3.09, 0.18, 36.41], [-4.93, 3.6, 36.01], [-4.34, -1.28, 34.32], [-3.87, 1.64, 34.12], [-6.41, 2.75, 33.95], [-2.85, -0.33, 31.95], [-5.36, 0.74, 31.78], [-4.9, 3.61, 31.59], [-4.34, -1.2, 29.96], [-6.14, 2.23, 29.54], [-3.71, 1.36, 29.36], [-5.72, 1.36, 27.09], [-3.29, 0.5, 26.91], [-5.1, 3.93, 26.48], [-4.53, -0.88, 24.86], [-4.07, 1.99, 24.66], [-6.58, 3.08, 24.51], [-3.01, -0.01, 22.43], [-5.55, 1.07, 22.42], [-5.04, 4.02, 22.17], [-4.57, -0.93, 20.4], [-6.39, 2.68, 20.34], [-4.09, 1.59, 19.99]], "relaxed_positions_A": [[-9.09, -1.28, 6.79], [-10.0, -2.57, 8.91], [-9.09, -1.29, 11.14], [-10.0, -2.57, 13.35], [-9.09, -1.28, 15.56], [-10.02, -2.61, 17.63], [-10.0, 1.29, 6.79], [-10.91, -0.0, 8.91], [-10.0, 1.29, 11.14], [-10.91, 0.01, 13.36], [-10.01, 1.32, 15.62], [-10.94, 0.02, 17.75], [-6.36, -1.28, 6.79], [-7.27, -2.57, 8.91], [-6.36, -1.29, 11.14], [-7.27, -2.57, 13.37], [-6.37, -1.28, 15.62], [-7.33, -2.53, 17.87], [-7.27, 1.29, 6.79], [-8.18, -0.0, 8.91], [-7.27, 1.29, 11.14], [-8.18, 0.01, 13.37], [-7.25, 1.28, 15.61], [-8.22, -0.03, 17.75], [-3.64, -1.28, 6.79], [-9.09, 2.57, 8.91], [-3.64, -1.29, 11.14], [-9.09, 2.57, 13.37], [-3.62, -1.3, 15.62], [-4.57, -2.57, 17.8], [-4.55, 1.29, 6.79], [-5.45, -0.0, 8.91], [-4.54, 1.29, 11.14], [-5.45, -0.01, 13.37], [-4.54, 1.28, 15.58], [-5.38, -0.03, 17.82], [-5.45, 3.86, 6.79], [-6.36, 2.57, 8.91], [-5.45, 3.86, 11.14], [-6.36, 2.57, 13.37], [-5.43, 3.85, 15.58], [-6.34, 2.53, 17.82], [-1.82, 1.29, 6.79], [-2.73, -0.0, 8.91], [-1.82, 1.29, 11.14], [-2.73, -0.01, 13.37], [-1.82, 1.25, 15.54], [-2.66, 0.01, 17.74], [-11.82, -1.28, 6.79], [-3.64, 2.57, 8.91], [-11.82, -1.29, 11.14], [-3.64, 2.56, 13.35], [-11.82, -1.26, 15.54], [-3.58, 2.61, 17.68], [-8.18, -3.85, 6.79], [-4.54, 5.14, 8.91], [-8.18, -3.86, 11.14], [-4.54, 5.14, 13.35], [-8.18, -3.86, 15.58], [-0.0, 0.01, 17.77], [-8.55, -0.66, 36.26], [-6.12, -1.5, 36.48], [-7.96, 1.92, 36.08], [-7.36, -2.96, 34.38], [-6.9, -0.04, 34.19], [-9.43, 1.07, 34.02], [-5.88, -2.01, 32.02], [-8.39, -0.94, 31.85], [-7.92, 1.93, 31.66], [-7.36, -2.89, 30.03], [-9.17, 0.55, 29.61], [-6.74, -0.32, 29.43], [-8.75, -0.32, 27.15], [-6.32, -1.18, 26.98], [-8.12, 2.25, 26.55], [-7.56, -2.56, 24.93], [-7.09, 0.31, 24.73], [-9.6, 1.38, 24.58], [-6.11, -1.7, 22.59], [-8.6, -0.59, 22.43], [-8.14, 2.29, 22.29], [-7.52, -2.6, 20.55], [-9.4, 0.99, 20.04], [-6.96, 0.06, 20.12], [-2.49, 2.77, 36.26], [-9.15, -3.22, 36.48], [-10.99, 0.21, 36.08], [-1.3, 0.47, 34.38], [-9.93, -1.75, 34.19], [-12.46, -0.65, 34.02], [-8.91, -3.72, 32.02], [-2.33, 2.49, 31.85], [-10.95, 0.21, 31.66], [-1.3, 0.54, 30.03], [-12.2, -1.17, 29.61], [-9.77, -2.03, 29.43], [-11.78, -2.03, 27.15], [-9.35, -2.9, 26.98], [-11.15, 0.54, 26.55], [-1.5, 0.86, 24.93], [-10.12, -1.41, 24.73], [-12.62, -0.33, 24.57], [-9.15, -3.41, 22.51], [-2.54, 2.83, 22.39], [-11.16, 0.58, 22.25], [-1.53, 0.95, 20.36], [-12.41, -0.97, 20.02], [-9.82, -1.57, 20.02], [-5.52, 1.06, 36.26], [-3.09, 0.21, 36.48], [-4.93, 3.64, 36.08], [-4.33, -1.25, 34.38], [-3.87, 1.68, 34.19], [-6.4, 2.78, 34.02], [-2.85, -0.29, 32.02], [-5.36, 0.77, 31.85], [-4.89, 3.64, 31.66], [-4.33, -1.17, 30.03], [-6.14, 2.26, 29.61], [-3.71, 1.4, 29.43], [-5.72, 1.4, 27.15], [-3.29, 0.53, 26.98], [-5.09, 3.96, 26.55], [-4.53, -0.85, 24.93], [-4.06, 2.02, 24.73], [-6.56, 3.11, 24.57], [-3.05, 0.03, 22.52], [-5.57, 1.08, 22.47], [-5.06, 4.03, 22.24], [-4.57, -0.93, 20.53], [-6.4, 2.69, 20.36], [-4.11, 1.57, 20.05]], "largest_force_eV_per_A": 0.042}, "run_times": ["structure search with the learned potential PET-MAD and D3 (132 atoms): 172 s on 16 vCPUs (AMD EPYC).", "r²SCAN+rVV10 relaxation of a slab in our DFT code, 3 runs (60 to 132 atoms): 32 to 569 s each on 16 vCPUs (AMD EPYC).", "r²SCAN+rVV10 single point of a slab in our DFT code (132 atoms): 282 s on 60 vCPUs (Intel Xeon).", "r²SCAN+rVV10 single point of a slab in our DFT code, 2 runs (60 to 72 atoms): 35 to 118 s each on 16 vCPUs (AMD EPYC)."]}